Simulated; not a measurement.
{"formula": "BaCuCoF6", "space_group": "C2", "property": "magnetic ground state among collinear orders", "method": {"name": "r²SCAN+U (U = 2.3 eV on Co)", "program": "dft", "known_error": "On oxides and halides with a U in our tests, it told rightly whether a magnet has a net moment or is an antiferromagnet in 158 of 184, missed measured ordered moments by 0.3 μB on average, and gave an order to 10 of 11 that really have none. Its competing phases and elements may have used one too. Put on one zero, their energies agreed within 0.13 meV per atom in nine of ten, but about one magnetic run in fifty ended in another state."}, "notes": ["The moments are spins alone, and a site's is that within a sphere whose radius is about 0.4 of its atom's shortest bond.", "A label such as F1 counts that element's sites, in the structure's order."], "caution": "Some of these results are doubtful; see the notes after them.", "values": {"magnetic_order": "antiferromagnetic", "kind_of_order_is_decided_in_this_method": true, "net_moment_μB_per_formula_unit": 0.0, "site_moments_μB": {"Cu": [0.77, -0.77], "Co": [2.63, -2.63], "F1": [0.03, -0.03], "F2": [0.03, -0.03], "F3": [0.08, -0.08]}, "list_of_orders": [{"order": "the ground state's order (spins opposed in all of the Co–Cu pairs at 3.06 Å, none at 3.14 Å and half of the Cu–Cu pairs at 5.59 Å)", "energy_meV_per_magnetic_atom": -1.6}, {"order": "spins opposed in all of the Co–Cu pairs at 3.06 Å, none at 3.14 Å and 1/4 of the Cu–Cu pairs at 5.59 Å", "energy_meV_per_magnetic_atom": -1.6}, {"order": "spins opposed in all of the Co–Cu pairs at 3.06 Å, none at 3.14 Å and none of the Cu–Cu pairs at 5.59 Å", "energy_meV_per_magnetic_atom": -1.6}, {"order": "Co opposed to Cu (spins opposed in all of the Co–Cu pairs at 3.06 Å, all at 3.14 Å and none of the Cu–Cu pairs at 5.59 Å)", "energy_meV_per_magnetic_atom": -0.5}, {"order": "parallel spins", "energy_meV_per_magnetic_atom": 0}]}, "structure": {"cell": {"a": 5.585, "b": 8.995, "c": 5.589, "beta": 92.92}, "sites": [["Ba", "2a", 0, 0, 0], ["Cu", "2b", 0, 0.6809, 0.5], ["Co", "2b", 0, 0.3393, 0.5], ["F", "4c", 0.138, 0.5218, 0.688], ["F", "4c", 0.1752, 0.2085, 0.7382], ["F", "4c", 0.1843, 0.8271, 0.6789]], "relaxed_in": "r²SCAN+U (U = 2.3 eV on Co)", "starting_structure": "a calculated one from the Alexandria database"}, "ground_state": {"method": "r²SCAN+U", "program": "dft", "energy_above_hull_meV_per_atom": 41}, "notes_on_the_results": {"notes": ["By their coarse meshes of k-points, the list's energies can be several meV off.", "Spins are opposed in all of the Co–Cu pairs at 3.07 Å and in none at 3.14 Å.", "This is the lowest state found from 15 collinear starts. The list's distances and energies, per Cu or Co atom, are from rougher runs with fewer k-points, on the structure relaxed from parallel spins. With the two compared states relaxed and with the full k-points, this state lies 1.8 meV per Cu or Co atom below parallel spins. The list leaves out further states, from −1.1 up.", "The electrons with a U may settle in several states, and this is the lowest that a search found in this cell.", "The crystal has moments on Cu, which has no U, and in our tests on such compounds the gap in r²SCAN+U was typically a third of HSE06's."]}}